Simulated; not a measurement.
{"formula": "Zr2TaGa2", "space_group": "P4/mbm", "property": "orbital make-up of the electronic states", "method": {"name": "r²SCAN, with Löwdin's projections of the states", "program": "our DFT code", "known_error": "In our tests on 61 crystals, our DFT code and VASP agreed within 0.05 eV on a centre and 1 point on a share nine times in ten, but another choice of orbitals often changes a share by 10 to 60% of itself, and typically moves a centre by 0.1 eV, or by 0.3 for an early metal's d and 0.7 for a metal's p."}, "notes": ["Our DFT code projects the states on free atoms' orbitals, made orthogonal by Löwdin's method, and our own script averages over energy, so counts and shares are approximate.", "A shell's centre is the mean energy of the middle 80% of its filled states, over all its element's atoms, and its marks are the means around their 10% and 90% points. Its count includes its share of the bonds, so a formally empty shell has one too.", "Energies are from the Fermi level, and states are counted down to −17 eV. A shell may have gaps between its marks, so its centre is a mean and needn't be a level. Weight in a distant band can pull a mark far out, and the centre too.", "Densities of states are of both spins, and are converged to about 5%, except beside narrow peaks and in dips. Those at the Fermi level are averaged over about 0.1 eV, so beside a steep edge they take in its tail.", "The rest of the states lies in shells that aren't named, such as most elements' outer s, or in no orbital, as between the atoms. Most metals' empty p shells aren't projected on, so their neighbours' counts and shares take in part of that weight.", "These states are calculated without spin–orbit coupling, which would split Ta 5d.", "The remaining notes are on the crystal's structure and ground state.", "The magnetic orders were compared without spin–orbit coupling, which is strong on Ta, and can change which is lowest."], "caution": "The crystal's structure or ground state is in some doubt; see the notes after the results.", "structure": {"cell": {"a": 7.111, "c": 3.696}, "sites": [["Zr", "4g", 0.1772, 0.6772, 0], ["Ta", "2b", 0, 0, 0.5], ["Ga", "4h", 0.3747, 0.8747, 0.5]], "relaxed_in": "r²SCAN", "starting_structure": "a calculated one from the Alexandria database"}, "values": {"filled_shells": {"Zr 4d": {"electrons_per_atom": 3.1, "centre_eV": -1.57, "lower_mark_eV": -5.1, "upper_mark_eV": -0.4}, "Ta 5d": {"electrons_per_atom": 3.8, "centre_eV": -1.29, "lower_mark_eV": -3.8, "upper_mark_eV": -0.3}, "Ga 4s": {"electrons_per_atom": 1.1, "centre_eV": -6.62, "lower_mark_eV": -8.4, "upper_mark_eV": -3.5}, "Ga 4p": {"electrons_per_atom": 2.4, "centre_eV": -2.22, "lower_mark_eV": -5.5, "upper_mark_eV": -0.7}}, "states_at_the_fermi_level_per_eV_per_atom": 0.69, "mean_states_per_eV_per_atom_in_ranges_from_the_fermi_level": {"−1.5 to 0 eV": 1.14, "−0.3 to 0 eV": 0.7, "0 to 0.3 eV": 0.7, "0 to 1.5 eV": 0.41}, "shares_at_the_fermi_level_percent": {"Zr 4d": 45, "Ta 5d": 41, "Ga 4p": 8, "the rest": 6}, "states_at_the_fermi_level_per_eV_per_atom_of_its_element": {"Zr 4d": 0.77, "Ta 5d": 1.39, "Ga 4s": 0.005, "Ga 4p": 0.14}}, "ground_state": {"method": "r²SCAN", "program": "our DFT code", "energy_above_hull_meV_per_atom": 55, "magnetic_order": "antiferromagnetic"}, "notes_on_the_results": {"notes": ["Within 1.5 eV of the Fermi level the density of states, per eV and atom and averaged over about 0.1 eV, is highest (1.46) at −0.95 eV. It stays above half of that from −1.63 to −0.18 eV, which reaches beyond those 1.5 eV. Within 1.5 eV of the Fermi level it is lowest (0.26) at +1.45 eV.", "The remaining notes are on the crystal's structure and ground state.", "DFT often gives a metal weak moments that the real one lacks, so this one's may not be real."]}, "run_times": {"this_property": ["Our DFT code, r²SCAN single point with density of states, 2 runs (20 atoms, 5×5×5 k-mesh, 900-point k-mesh for the density of states, spin-polarised): 54 to 65 s each on 16 vCPUs (AMD EPYC)."]}}